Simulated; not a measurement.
{"title": "A matched pair for the selective deposition of HfO₂: Hf(OtBu)₄, with Hacac as the inhibitor, on W(110) and on Si₃N₄", "precursor": "Hf(OtBu)₄ [tetrakis(tert-butoxo)hafnium]", "inhibitor": "Hacac [acetylacetone (enol)]", "co-reactant": "H₂O [water]", "series": ["Selective deposition: each precursor, after Hacac [acetylacetone (enol)], on two surfaces. The first is bare W(110), and the second is amorphous Si₃N₄ with 4.3 NH₂ and 4.3 NH per nm²", "Selective deposition: Hf(OtBu)₄ [tetrakis(tert-butoxo)hafnium], after each inhibitor, on two surfaces. The first is bare W(110), and the second is amorphous Si₃N₄ with 4.3 NH₂ and 4.3 NH per nm²"], "method": "Plane-wave PAW DFT, on periodic slabs. Learned potentials quenched any glass and proposed the poses and paths, and r²SCAN+rVV10 refined the lowest, so it gives the structures, bond lengths and charges. The other functionals' energies are single points on those structures, with hybrids only where the slab has a gap. A lower pose or path may exist, and only a few sorts of first reaction were searched. On a layer those were up to three sorts at what is left of the surface, and one attack on the inhibitor.", "known_errors": "Such calculations failed our test of whether they predict a measured selectivity. A kinetic rule, which we fixed beforehand, turned their energies into a call of growth on one surface, on the other, or with no selectivity. It was right for 22 of 50 published cases (44%), where always saying “no selectivity” is right for 25. Of the 25 selective cases it got 6 and had 3 backwards, and it called 9 of the other 25 selective. Where all the functionals agreed it was right for 19 of 38. On 24 further cases it got 11, as does that same guess. This tests the slabs, the energies and that rule together, and says nothing of any one energy's accuracy. The simpler comparisons of rates that are given here weren't tested themselves, and neither they nor the methods' agreement should be read as a forecast of whether or where a film grows. Each surface is one small, ideal patch, which is taken to stay as it is. A rate is that of the most reactive site that was found, however scarce, so a face with few such sites can seem as reactive as one with many. Steps, grain boundaries, dirt, later reactions, the precursor's decomposition in the gas and the growth of nuclei are left out, so a ratio of first steps' rates isn't a film's selectivity. This method's transition states missed our check against measurements: r²SCAN+rVV10 put 18 of 19, mostly of small molecules on silicon and metals, lower against the gas than experiments do, and was off by 0.38 eV on average (76% of their mean size, or 3.7 decades in a rate at 250 °C), and rev-vdW-DF2 by 0.30 eV (59%). A second check judged r²SCAN+rVV10's mean errors by pass marks that we fixed beforehand. Its measurements are mostly of small molecules, and its desorptions mostly of weakly bound ones, near 200 K. The 55 free-energy barriers to desorption from metals were 22% off, mostly too high, which passes, but is no better than guessing one value for all (rev-vdW-DF2 was 30% off, mostly too low, and misses). Without Au and Ag r²SCAN+rVV10's error is 32%, which would miss. The 31 on bare oxides and graphite were 18% off, which passes (rev-vdW-DF2 was 29% off, and misses). The 20 prefactors of desorption were 1.5 decades off, mostly too high, which only just passes, but is no better than guessing one value for all. The 16 free-energy barriers to a first reaction on metals were 26% off, mostly too low, which misses (rev-vdW-DF2 was 26% off, mostly too low, and misses). The 14 free-energy barriers to a layer's decomposition on metals were 51% off, mostly too high, which misses, and is no better than guessing one value for all (rev-vdW-DF2 was 50% off, and misses). The worst was four times too high, in a perfect layer that left its fragments no free site, and 3 more layers gave no value. The 10 chances that a precursor reacts at a collision were 4.2 decades off, too high in 8, which misses, and is no better than guessing one value for all (rev-vdW-DF2 was 4.0 decades off, too high in 8, and misses). About half of those references are our estimates from the dose that saturates a face, whereas the calculation is for its best site. The 12 chances that H₂ or CH₄ reacts at a collision with a metal were 1.6 decades off, too high in 12, which passes (rev-vdW-DF2 was 1.0 decades off, too high in 10, and passes). The 43 full layers' densities were 27% off, which misses. On metals the outcome was right for 42 of 43 molecules that react on heating, and 18 of 27 that leave whole, which misses. Another 5 of its slowest cases hadn't ended. No rate was checked for a precursor of Mo, Ru or Hf, on a native oxide, or for any precursor on a layer. The Si₃N₄ slab isn't in its lowest form. The values here count from the slab as it was prepared, unless they say otherwise.", "definitions": "Energies are electronic ones, in eV, with no zero-point term. A binding energy, a top and a reaction energy count from the surface and the molecule apart, and are negative where they lie lower. A reaction's top is its highest saddle, or what stands in for one, and its products may lie higher still. Its barrier is that top above the whole molecule's bound state, as it's given. No barrier was searched between that state and the gas or a path's start, so the desorption barrier is taken as the binding's size. A reaction's values are those of the site where its path was followed, and its product may lie lower at another. A table of the fastest reaction's rates takes each method's own fastest at each temperature. But on a layer each reaction's way in from the gas was followed too, and gives the top where it's the harder step. A layer's loss counts from the intact layer, with any co-reactant apart. It's that of one of the better-held molecules, so a weaker one may go sooner, and the last ones later. A method that has no value for it is given r²SCAN+rVV10's in the fates. Those and the uptakes are a freshly dosed layer's, before any co-reactant. A star marks what is bound to the surface, and ·H a molecule or ligand that has taken up a hydrogen.", "rates": {"about": "Rates are by transition-state theory, from each named method's energies on r²SCAN+rVV10's structures, with a value for each temperature. The spread is the range of the methods' logarithms. rev-vdW-DF2 and optB88-vdW are close kin, so their agreement shows little. Gases are ideal, with their translation, rigid rotation, symmetry number and spin. Calculated vibrations are r²SCAN+rVV10's harmonic ones, of the whole molecule and of the surface's light atoms that it engages. A small imaginary one counts as real, and any under 50 cm⁻¹ is raised to that. Estimated vibrations come from a rule of ours, which turns a gas's rigid motions into soft vibrations and is fitted to calculated ones, so their prefactors are only typical ones. On 919 calculated states, most of them outside that fit, it misses the free energy's thermal part by 12% on average (about 13-fold in a rate at 280 °C), and by far more with bulky ligands, so it's shifted to match a like calculated state where there is one. For a bulky precursor that is bonded or reacting on an insulator's layer, that shift instead comes from fits of ours to how tightly its structure is held, made on about 4,000 calculated states. With each face left out in turn, they miss those states' thermal part by 5% on average (about threefold in a rate at 250 °C). They're less sure in the most crowded states, and at a top that is no saddle. On a conductor's layer the same fits are used, and are less sure, since they were made on insulators. They're corrected there by half of their mean miss on the clean face, for that precursor or else for others. Every site is taken to cover 0.2 nm², to match the calculated one, to ignore its neighbours and to trap each molecule that strikes it while it's empty. Desorption follows from that by detailed balance. “At once” marks a constant over kT/h, about 10¹³ s⁻¹, where this theory fails and no spread is given. A reaction's rate is how fast an unreacted site is converted for good, if that were its only reaction. A product can fall back until its by-product leaves, or until a further step uses it up, which is assumed to take a second. Only the time that a site spends unreacted is counted, so a rate can exceed that step's. A layer's group that leaves as a molecule counts as lost only once it's in the gas. An H atom that splits off an arriving molecule on a metal is assumed not to return. The rate includes the wait for a molecule, so it can't exceed the collisions, and methods that all reach that limit may still differ on the barrier. Tunnelling, other conformers and a weakly bound molecule's free gliding are left out, so the spread isn't the whole error. These are single steps on an ideal face, and not rates of growth.", "celsius": [150, 250, 350], "pressures_Pa": {"precursor": 10, "inhibitor": 100, "co-reactant": 100}}, "surfaces": {"W(110)": {"is": "bare W(110)", "work_function_eV": {"r²SCAN+rVV10": 4.99}}, "Si₃N₄": {"is": "amorphous Si₃N₄ with 4.3 NH₂ and 4.3 NH per nm²", "note": "This is one patch of 1.2 nm² of one glass, whose sites differ from each other and from other patches'. Its top has tetrahedra that share an edge, which may be unusually reactive.", "slab's_band_edges_from_the_vacuum_eV": {"r²SCAN+rVV10": {"highest_filled": -4.53, "lowest_empty": -0.76}, "HSE06-D3(BJ)": {"highest_filled": -5.15, "lowest_empty": -0.75}}}}, "precursor_on_the_clean_surfaces": {"W(110)": {"cell": "1.48 nm², 84 atoms before the gas, 3×3 k-points and 540 eV", "whole_molecule": {"held_by": "4 bonds between its Hf and the face's W and 3 bonds between its O and the face's W", "shortest_distances_Å": {"its Hf to the face's W": 2.77, "its O to the face's W": 2.11}, "its_most_stretched_bond": "Hf–O, by 15%", "bader_charge_of_the_bound_molecule_e": -0.73, "binding_energy_eV": {"r²SCAN+rVV10": -3.39, "rev-vdW-DF2": -2.69, "optB88-vdW": -2.88, "spread": "0.70 eV (21%)"}, "vibrations": "calculated", "desorption": {"log10_prefactor_per_second_at_250_C": 24.3, "log10_rate_constant_per_second": {"r²SCAN+rVV10": [-16.8, -8.9, -3.6], "rev-vdW-DF2": [-8.4, -2.1, 2.1], "optB88-vdW": [-10.8, -4.0, 0.5], "spread": [8.4, 6.8, 5.7]}}}, "fastest_reaction_by_r²SCAN+rVV10_at_250_C": {"equation": "Hf(OtBu)₄ → C₁₆H₃₅HfO₄* + H*, by C–H scission", "sort": "scission of one of its C–H bonds", "lengths_at_its_top_Å": {"C–H, parting": 1.47}, "bader_charge_of_the_gas's_atoms_at_its_end_e": -1.64, "barrier_eV": {"r²SCAN+rVV10": 0.48, "rev-vdW-DF2": 0.46, "optB88-vdW": 0.53, "spread": "0.07 eV (15%)"}, "top_eV": {"r²SCAN+rVV10": -2.91, "rev-vdW-DF2": -2.23, "optB88-vdW": -2.36, "spread": "0.68 eV (23%)"}, "reaction_energy_eV": {"r²SCAN+rVV10": -4.15, "rev-vdW-DF2": -3.29, "optB88-vdW": -3.38, "spread": "0.86 eV (21%)"}, "vibrations": "calculated", "log10_prefactor_per_second_at_250_C": 13.2}, "log10_rate_of_the_fastest_reaction_per_site_per_second": {"r²SCAN+rVV10": [4.1, 4.0, 4.0], "rev-vdW-DF2": [4.1, 4.0, 4.0], "optB88-vdW": [4.1, 4.0, 4.0], "spread": [0.0, 0.0, 0.0]}, "other_reactions": [{"equation": "Hf(OtBu)₄ → Hf(OtBu)₃* + OtBu*", "doubts": ["Some of these results are doubtful; see the notes after them."], "r²SCAN+rVV10": {"reaction_energy_eV": -3.65}, "notes_on_the_results": {"doubts": ["At 250 °C its product mostly falls back.", "On its path the molecule comes near its periodic image, so the values include that contact.", "Its reaction energy is that of a lower form of the product, to which no way was calculated."]}}]}, "Si₃N₄": {"cell": "2.33 nm², 210 atoms before the gas, 1×1 k-points and 540 eV", "whole_molecule": {"held_by": "2 bonds between its Hf and the face's N and 1 hydrogen bond between its O and the face's H", "shortest_distances_Å": {"its Hf to the face's N": 2.39, "its O to the face's H": 1.94}, "its_most_stretched_bond": "Hf–O, by 8%", "bader_charge_of_the_bound_molecule_e": -0.11, "binding_energy_eV": {"r²SCAN+rVV10": -1.5, "rev-vdW-DF2": -1.13, "optB88-vdW": -1.64, "HSE06-D3(BJ)": -1.54, "ωB97M-V": -1.7, "spread": "0.57 eV (38%)"}, "vibrations": "calculated", "desorption": {"log10_prefactor_per_second_at_250_C": 24.1, "log10_rate_constant_per_second": {"r²SCAN+rVV10": [7.4, 10.6, 12.7], "rev-vdW-DF2": [11.8, "at once", "at once"], "optB88-vdW": [5.6, 9.2, 11.6], "HSE06-D3(BJ)": [6.9, 10.2, 12.4], "ωB97M-V": [5.0, 8.6, 11.1], "spread": [6.8, null, null]}}}, "fastest_reaction_by_r²SCAN+rVV10_at_250_C": {"equation": "N–H* + Hf(OtBu)₄ → N–Hf(OtBu)₃* + tBuOH", "sort": "exchange of its OtBu with the face's N–H", "lengths_at_its_top_Å": {"N–H, parting": 1.28, "H–O, forming": 1.25, "Hf–N, forming": 2.27}, "barrier_eV": {"r²SCAN+rVV10": 0.52, "rev-vdW-DF2": 0.48, "optB88-vdW": 0.52, "HSE06-D3(BJ)": 0.53, "ωB97M-V": 0.63, "spread": "0.15 eV (29%)"}, "top_eV": {"r²SCAN+rVV10": -0.98, "rev-vdW-DF2": -0.64, "optB88-vdW": -1.12, "HSE06-D3(BJ)": -1.01, "ωB97M-V": -1.07, "spread": "0.48 eV (49%)"}, "reaction_energy_with_the_by_product_in_the_gas_eV": {"r²SCAN+rVV10": -0.61, "rev-vdW-DF2": -0.39, "optB88-vdW": -0.69, "HSE06-D3(BJ)": -0.77, "ωB97M-V": -0.72, "spread": "0.38 eV (62%)"}, "desorption_barrier_of_the_by_product_eV": {"r²SCAN+rVV10": 0.7, "rev-vdW-DF2": 0.57, "optB88-vdW": 0.77, "HSE06-D3(BJ)": 0.62, "ωB97M-V": 0.8, "spread": "0.23 eV (33%)"}, "vibrations": "calculated", "log10_prefactor_per_second_at_250_C": 13.2}, "log10_rate_of_the_fastest_reaction_per_site_per_second": {"r²SCAN+rVV10": [4.0, 2.7, 1.1], "rev-vdW-DF2": [1.0, -0.6, -1.6], "optB88-vdW": [4.1, 3.7, 2.2], "HSE06-D3(BJ)": [4.1, 3.0, 1.4], "ωB97M-V": [4.1, 3.5, 1.9], "spread": [3.1, 4.3, 3.8]}}}, "inhibitor_on_the_clean_surfaces": {"W(110)": {"cell": "1.13 nm², 64 atoms before the gas, 3×3 k-points and 540 eV", "whole_molecule": {"held_by": "2 bonds between its O and the face's W and 6 bonds between its C and the face's W", "shortest_distances_Å": {"its O to the face's W": 2.01, "its C to the face's W": 2.2}, "its_most_stretched_bond": "C–O, by 11%", "bader_charge_of_the_bound_molecule_e": -1.36, "binding_energy_eV": {"r²SCAN+rVV10": -3.12, "rev-vdW-DF2": -2.61, "optB88-vdW": -2.42, "spread": "0.70 eV (22%)"}, "vibrations": "calculated", "desorption": {"log10_prefactor_per_second_at_250_C": 20.7, "log10_rate_constant_per_second": {"r²SCAN+rVV10": [-16.9, -9.7, -4.8], "rev-vdW-DF2": [-10.7, -4.7, -0.6], "optB88-vdW": [-8.5, -2.9, 0.9], "spread": [8.4, 6.8, 5.7]}}}, "fastest_reaction_by_r²SCAN+rVV10_at_250_C": {"equation": "Hacac → C₅H₇O₂* + H*, by C–H scission", "doubts": ["Some of these results are doubtful; see the notes after them."], "sort": "scission of one of its C–H bonds", "lengths_at_its_top_Å": {"C–H, parting": 1.46}, "bader_charge_of_the_gas's_atoms_at_its_end_e": -1.91, "barrier_eV": {"r²SCAN+rVV10": 0.19, "rev-vdW-DF2": 0.18, "optB88-vdW": 0.21, "spread": "0.03 eV (16%)"}, "vibrations": "calculated", "log10_prefactor_per_second_at_250_C": 13.2, "notes_on_the_results": {"doubts": ["Its reaction energy is that of a lower form of the product, to which no way was calculated."]}}, "log10_rate_of_the_fastest_reaction_per_site_per_second": {"r²SCAN+rVV10": [5.4, 5.4, 5.3], "rev-vdW-DF2": [5.4, 5.4, 5.3], "optB88-vdW": [5.4, 5.4, 5.3], "spread": [0.0, 0.0, 0.0]}, "other_reactions": [{"equation": "Hacac → acac* + H*, by O–H scission"}]}, "Si₃N₄": {"cell": "1.16 nm², 105 atoms before the gas, 1×1 k-points and 540 eV", "whole_molecule": {"held_by": "2 hydrogen bonds between its O and the face's H", "shortest_distances_Å": {"its O to the face's H": 2.11}, "bader_charge_of_the_bound_molecule_e": 0.0, "binding_energy_eV": {"r²SCAN+rVV10": -0.72, "rev-vdW-DF2": -0.67, "optB88-vdW": -0.85, "HSE06-D3(BJ)": -0.76, "ωB97M-V": -0.76, "spread": "0.18 eV (25%)"}, "vibrations": "calculated", "desorption": {"log10_prefactor_per_second_at_250_C": 17.4, "log10_rate_constant_per_second": {"r²SCAN+rVV10": [10.2, 11.6, 12.5], "rev-vdW-DF2": [10.8, 12.0, 12.9], "optB88-vdW": [8.6, 10.3, 11.4], "HSE06-D3(BJ)": [9.7, 11.2, 12.2], "ωB97M-V": [9.6, 11.1, 12.1], "spread": [2.2, 1.7, 1.5]}}}, "fastest_reaction_by_r²SCAN+rVV10_at_250_C": {"equation": "NH₂* + Hacac → acac* + NH₃ (one of its paths)", "doubts": ["Its top is the highest structure on the lowest way through all that DFT's search calculated, and may be no true saddle.", "Some of these results are doubtful; see the notes after them."], "sort": "condensation of its O–H with the face's N–H group", "lengths_at_its_top_Å": {"O–H, parting": 1.83, "H–N, forming": 1.02, "Si–O, forming": 1.73}, "barrier_eV": {"r²SCAN+rVV10": 1.0, "rev-vdW-DF2": 1.08, "optB88-vdW": 1.03, "HSE06-D3(BJ)": 1.06, "ωB97M-V": 0.92, "spread": "0.16 eV (16%)"}, "reaction_energy_with_the_by_product_in_the_gas_eV": {"r²SCAN+rVV10": -0.43, "rev-vdW-DF2": -0.37, "optB88-vdW": -0.56, "HSE06-D3(BJ)": -0.5, "ωB97M-V": -0.58, "spread": "0.21 eV (49%)"}, "vibrations": "calculated", "log10_prefactor_per_second_at_250_C": 11.9, "notes_on_the_results": {"doubts": ["An approximate top stands in for its transition state, so its rate is rough."]}}, "log10_rate_of_the_fastest_reaction_per_site_per_second": {"r²SCAN+rVV10": [-5.2, -4.3, -3.7], "rev-vdW-DF2": [-6.7, -5.5, -4.7], "optB88-vdW": [-4.1, -3.4, -2.9], "HSE06-D3(BJ)": [-5.5, -4.5, -3.8], "ωB97M-V": [-3.7, -3.1, -2.6], "spread": [3.0, 2.4, 2.1]}, "other_reactions": [{"equation": "Hacac → acac* + H*, by O–H scission, opening one of the face's Si–N bonds", "notes_on_the_results": {"doubts": ["At 250 °C its product mostly falls back."]}}, {"equation": "NH₂* + Hacac → acac* + NH₃ (one of its paths)", "r²SCAN+rVV10": {"reaction_energy_with_the_by_product_in_the_gas_eV": -0.04, "the_same_with_the_product_settled_to_a_lower_form_which_the_rates_do_not_use_eV": -0.2}}]}}, "inhibitor_layers": {"W(110)": {"form": "a layer of C₅H₇O₂ from Hacac, held by C–W and O–W bonds (Hacac → C₅H₇O₂* + ½ H₂)", "molecules_in_the_cell": 4, "molecules_per_nm2": 2.7, "height_Å": 4.1, "bonds_to_the_face": {"C–W": {"for_each_molecule": 4.0, "mean_Å": 2.34}, "O–W": {"for_each_molecule": 4.5, "mean_Å": 2.16}}, "share_of_the_face_hidden_from_above": 0.91, "widest_opening_from_above_Å": 1.3, "widest_opening_with_one_missing_Å": 5.1, "energy_of_adding_the_first_eV": {"r²SCAN+rVV10": -3.42, "rev-vdW-DF2": -3.03, "optB88-vdW": -3.04, "spread": "0.39 eV (11%)"}, "loss_by_H₂O": {"equation": "C₅H₇O₂* + H₂O → Hacac + OH*", "doubts": ["Some of these results are doubtful; see the notes after them."], "top_eV": {"r²SCAN+rVV10": 0.13, "rev-vdW-DF2": 0.26, "optB88-vdW": 0.24, "spread": "0.13 eV (100%)"}, "note": "In r²SCAN+rVV10 its top is crossed far faster than this, and the rate is set by the escape of what leaves.", "reaction_energy_with_the_by_product_adsorbed_eV": {"r²SCAN+rVV10": 0.06, "rev-vdW-DF2": 0.15, "optB88-vdW": 0.13, "spread": "0.09 eV"}, "reaction_energy_with_the_by_product_in_the_gas_eV": {"r²SCAN+rVV10": 2.45, "rev-vdW-DF2": 2.14, "optB88-vdW": 2.11, "spread": "0.34 eV (14%)"}, "the_same_with_the_product_settled_to_a_lower_form_which_the_rates_do_not_use_eV": {"r²SCAN+rVV10": 1.88, "rev-vdW-DF2": 1.63, "optB88-vdW": 1.62, "spread": "0.26 eV (14%)"}, "vibrations": "calculated", "notes_on_the_results": {"doubts": ["The layer is crowded, in that its weakest molecule gains 0.5 eV less than a lone one in r²SCAN+rVV10. Any one molecule's loss can relieve that, so a fast loss may only thin the layer."]}}}, "Si₃N₄": {"form": "a layer of C₅H₇O₂ from Hacac, held by O–Si bonds, in place of some of the face's NH₂ (Hacac + NH₂* → C₅H₇O₂* + NH₃)", "molecules_in_the_cell": 4, "molecules_per_nm2": 3.4, "height_Å": 4.0, "bonds_to_the_face": {"O–Si": {"for_each_molecule": 1.0, "mean_Å": 1.68}}, "hydrogen_bonds": {"the face's N–H to its O": {"for_each_molecule": 1.0, "mean_Å": 2.02}}, "share_of_the_face_hidden_from_above": 0.93, "widest_opening_from_above_Å": 1.2, "widest_opening_with_one_missing_Å": 3.9, "face's_protons_left_in_the_cell": {"N–H": 7}, "energy_of_adding_the_first_eV": {"r²SCAN+rVV10": -0.43, "rev-vdW-DF2": -0.37, "optB88-vdW": -0.56, "HSE06-D3(BJ)": -0.5, "ωB97M-V": -0.58, "spread": "0.21 eV (49%)"}, "notes_on_the_results": {"doubts": ["By r²SCAN+rVV10 this form wouldn't be taken up in 100 s at 100 Pa and then stay for a second, between 100 and 300 °C, so the layer may not form."]}}}, "precursor_on_a_full_layer": {"W(110)": {"cell": "1.48 nm², with 140 atoms in the slab and its layer, 2×2 k-points and a cutoff of 540 eV", "whole_molecule": {"held_by": "no bond or hydrogen bond, going by distances", "shortest_distances_Å": {"its H to an inhibitor's H": 2.24}, "height_of_its_Hf_above_the_undisturbed_layer's_highest_heavy_atom_Å": 3.7, "bader_charge_of_the_bound_molecule_e": 0.01, "binding_energy_eV": {"r²SCAN+rVV10": -0.88, "rev-vdW-DF2": -0.71, "optB88-vdW": -1.13, "spread": "0.42 eV (48%)"}, "vibrations": "estimated", "desorption": {"log10_rate_constant_per_second": {"r²SCAN+rVV10": [11.7, "at once", "at once"], "rev-vdW-DF2": ["at once", "at once", "at once"], "optB88-vdW": [8.7, 11.0, 12.6]}}}, "fastest_reaction_by_r²SCAN+rVV10_at_250_C": {"equation": "Hf(OtBu)₄ → C₁₆H₃₅HfO₄* + H*, by C–H scission", "doubts": ["Some of these results are doubtful; see the notes after them."], "sort": "scission of one of its C–H bonds", "lengths_at_its_top_Å": {"C–H, parting": 1.8}, "barrier_eV": {"r²SCAN+rVV10": 2.77, "rev-vdW-DF2": 2.83, "optB88-vdW": 2.85, "spread": "0.08 eV (3%)"}, "top_eV": {"r²SCAN+rVV10": 1.9, "rev-vdW-DF2": 2.11, "optB88-vdW": 1.73, "spread": "0.38 eV (20%)"}, "reaction_energy_eV": {"r²SCAN+rVV10": 1.58, "rev-vdW-DF2": 1.91, "optB88-vdW": 1.52, "spread": "0.39 eV (25%)"}, "vibrations": "estimated", "log10_prefactor_per_second_at_250_C": 10.7, "notes_on_the_results": {"doubts": ["By r²SCAN+rVV10 at 250 °C its H could return within a second, so its rate holds only if that H is carried off."]}}, "log10_rate_of_the_fastest_reaction_per_site_per_second": {"r²SCAN+rVV10": [-27.5, -23.5, -20.7], "rev-vdW-DF2": [-30.1, -25.6, -22.5], "optB88-vdW": [-25.4, -21.8, -19.3], "spread": [4.7, 3.8, 3.2]}}, "Si₃N₄": "It isn't given here, since this layer isn't shown to stay at any of these temperatures, by any of the methods."}, "precursor_on_a_layer_with_one_molecule_missing": {"W(110)": {"cell": "1.48 nm², with 126 atoms in the slab and its layer, 2×2 k-points and a cutoff of 540 eV", "not_searched": ["No further reaction was searched, since in the learned potential the precursor reacts freely with the face itself."], "whole_molecule": {"held_by": "no bond or hydrogen bond, going by distances", "shortest_distances_Å": {"its H to the face's W": 2.89}, "height_of_its_Hf_above_the_undisturbed_layer's_highest_heavy_atom_Å": 3.4, "bader_charge_of_the_bound_molecule_e": -0.05, "binding_energy_eV": {"r²SCAN+rVV10": -1.08, "rev-vdW-DF2": -0.88, "optB88-vdW": -1.3, "spread": "0.42 eV (39%)"}, "vibrations": "estimated", "desorption": {"log10_prefactor_per_second_at_250_C": 20.8, "log10_rate_constant_per_second": {"r²SCAN+rVV10": [9.3, 11.6, 13.0], "rev-vdW-DF2": [11.7, "at once", "at once"], "optB88-vdW": [6.6, 9.4, 11.2], "spread": [5.1, null, null]}}}, "fastest_reaction_by_r²SCAN+rVV10_at_250_C": {"equation": "Hf(OtBu)₄ → C₁₆H₃₅HfO₄* + H*, by C–H scission", "doubts": ["Some of these results are doubtful; see the notes after them."], "sort": "scission of one of its C–H bonds", "lengths_at_its_top_Å": {"C–H, parting": 1.5}, "barrier_eV": {"r²SCAN+rVV10": 0.67, "rev-vdW-DF2": 0.68, "optB88-vdW": 0.76, "spread": "0.09 eV (13%)"}, "top_eV": {"r²SCAN+rVV10": -0.4, "rev-vdW-DF2": -0.19, "optB88-vdW": -0.54, "spread": "0.35 eV (88%)"}, "reaction_energy_eV": {"r²SCAN+rVV10": -1.27, "rev-vdW-DF2": -0.92, "optB88-vdW": -1.31, "spread": "0.39 eV (31%)"}, "vibrations": "estimated", "log10_prefactor_per_second_at_250_C": 11.8, "notes_on_the_results": {"doubts": ["By r²SCAN+rVV10 at 250 °C its H could return within a second, so its rate holds only if that H is carried off."]}}, "log10_rate_of_the_fastest_reaction_per_site_per_second": {"r²SCAN+rVV10": [1.2, -0.1, -0.9], "rev-vdW-DF2": [-1.3, -2.1, -2.6], "optB88-vdW": [2.8, 1.3, 0.2], "spread": [4.1, 3.4, 2.8]}}, "Si₃N₄": "It isn't given here, since this layer isn't shown to stay at any of these temperatures, by any of the methods."}, "comparison": {"about": "These are calculated steps on ideal slabs, and no forecast of whether or where a film grows, even where the methods agree. A rule that we built on such steps called 22 of 50 published cases of selective deposition rightly (44%), where always saying “no selectivity” gets 25. What follows comes from the same states as the rates above. The precursor's uptake is how often an empty site gains it for at least a second. Where the bound molecule stays that long, every collision is assumed to count, less any that a calculated saddle before that state turns back. Otherwise it's the collisions times the chance of its likeliest reaction that leaves its central atom there. It has a range where a product can fall back or carry that atom off, or where the whole molecule, if it ignored its neighbours, would fill most sites but leaves within a second, as the further step that uses that state up takes a second or no time. Where r²SCAN+rVV10 has a by-product leave within that second, its calculated exit is the further step, and gives no range. By our own criterion the inhibitor stays where a lone molecule takes the layer's form within 100 s at 100 Pa, and then can't return to the gas within a second. A form that loses an H to a metal, or an acidic one to a bare metallic nitride's N or a metal's adsorbed O (whose hop to the metal is assumed), stays instead unless it's over 0.2 eV uphill in free energy, with that H adsorbed or gone as H₂ at 0.1 Pa, and always where we lack the H's energy. The layer is then taken to be complete, unless heat removes one of its molecules, or takes one over the top of a scission on a metal (other than a β hydrogen's), within a second, which may only thin it, and the precursor then has no rate. Nor has it where a form that wouldn't last crosses such a top, or loses one of two fragments other than H, sooner than it returns to the gas. Otherwise, where no form stays the surface is taken to be clean, though a few molecules may still break there, and where only another form does, whose layer wasn't calculated, the precursor has no rate. A layer is full by our own cut-off on what a further molecule gains, and a missing molecule's site is as it was before the inhibitor came. Further bonds, cross-links and reactions of a molecule's leftover ligands are left out, and only a few sorts of loss were searched. A form that has given off a by-product is assumed not to return, though on a hydroxylated oxide it might, by taking a neighbouring OH's proton.", "the_inhibitor's_fate": {"W(110)": {"note": "These leave out its decomposition, which has no calculated rate.", "r²SCAN+rVV10": ["stays unless it decomposes", "stays unless it decomposes", "stays unless it decomposes"], "rev-vdW-DF2": ["stays unless it decomposes", "stays unless it decomposes", "stays unless it decomposes"], "optB88-vdW": ["stays unless it decomposes", "stays unless it decomposes", "stays unless it decomposes"]}, "Si₃N₄": {"r²SCAN+rVV10": ["reacts too slowly to stay", "reacts too slowly to stay", "reacts too slowly to stay"], "rev-vdW-DF2": ["reacts too slowly to stay", "reacts too slowly to stay", "reacts too slowly to stay"], "optB88-vdW": ["reacts too slowly to stay", "reacts too slowly to stay", "reacts too slowly to stay"], "HSE06-D3(BJ)": ["reacts too slowly to stay", "reacts too slowly to stay", "reacts too slowly to stay"], "ωB97M-V": ["reacts too slowly to stay", "reacts too slowly to stay", "reacts too slowly to stay"]}}, "log10_of_the_precursor's_uptake_on_W(110)_over_that_on_Si₃N₄": {"without the inhibitor": {"r²SCAN+rVV10": [0.0, 1.4, 2.8], "rev-vdW-DF2": [3.1, 4.6, 5.6], "optB88-vdW": [0.0, 0.3, 1.7], "spread": [3.1, 4.3, 3.9]}}, "at_250_C": {"the inhibitor": "By r²SCAN+rVV10, on W(110) the inhibitor stays unless it decomposes, and on Si₃N₄ it reacts too slowly to stay. On W(110) the layer's form comes from scission of its O–H bond, but a lone molecule mostly reacts by scission of one of its C–H bonds, from which no way to that form was calculated. On W(110) no rate is given for the layer's loss by heat. On Si₃N₄ the inhibitor would react in about 10^4.3 s, so a longer dose or a slightly lower barrier would leave some of it. On Si₃N₄ the inhibitor's own barrier is rough, as its top is no saddle.", "without the inhibitor": "By r²SCAN+rVV10, on W(110) the precursor binds by 3.4 eV and stays, and is assumed to be taken up at every collision, which is an upper limit, as any barrier on its way in is left out. On Si₃N₄ the precursor is taken up by reacting (N–H* + Hf(OtBu)₄ → N–Hf(OtBu)₃* + tBuOH), at about 10^3 s⁻¹. Its calculated uptake is at least tenfold faster on W(110) by r²SCAN+rVV10 and rev-vdW-DF2, but within tenfold on the two by optB88-vdW. It's over 1 s⁻¹ on both by r²SCAN+rVV10 and optB88-vdW."}}, "run_times": {"about": "Measured hours of all the calculations that this pair draws on, most of which other records share. A card is a GPU.", "programs": ["dft", "dft", "PET-MAD-S 1.6.0", "simple-dftd3 1.7"], "r²SCAN+rVV10": {"core_hours": 2127.02}, "rev-vdW-DF2": {"core_hours": 186.53}, "optB88-vdW": {"core_hours": 187.64}, "HSE06-D3(BJ)": {"core_hours": 1.19, "card_hours": 0.14}, "ωB97M-V": {"core_hours": 2.97, "card_hours": 0.29}, "searches, and other runs": {"core_hours": 544.74, "card_hours": 0.26}}}